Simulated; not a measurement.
{"defect": "H in place of O", "place": "1.9 Å from the electrode's outer plane at interface 1", "stack": "amorphous ZrO₂ between TiN(001) electrodes with 5.2 more O per nm²", "series": ["H in place of O, in a stack of amorphous ZrO₂ between TiN(001) electrodes with 5.2 more O per nm², by its depth", "Impurities in place of O at interface 1, in a stack of amorphous ZrO₂ between TiN(001) electrodes with 5.2 more O per nm², by the element", "H in place of O at the interface, for amorphous ZrO₂ between electrodes, by the electrode"], "model": "The clean cell has 298 atoms and an area of 116 Å², with sides of 10.8 and 10.8 Å. It repeats the electrode and the oxide with no vacuum, so it's a shorted capacitor with two interfaces, whose outer planes of metal are 19.7 Å apart. The electrode is 5 atomic planes of rock-salt TiN(001). It has r²SCAN's lattice. The oxide has 6 O atoms beyond its formula for each interface. So thin a glass lies partly in layers along the electrodes. The learned potential PET-MAD melted the oxide and cooled it over 19 ps to its bulk's density, with springs that kept the electrode whole and the layers from mixing. r²SCAN took the lowest of 3 such stacks, tried 28 local disturbances on it (none of the last round lowered it by over 0.06 eV), and relaxed its atoms and period. It is one model, and a real interface has many structures. A barrier comes from a straight line through the oxide's inner potentials, extended towards the metal, though in a glass they can bend. ", "method": "Plane-wave PAW DFT, with waves that fade out about a cutoff of 510 eV and end at 561, a shifted 2×2×1 k-mesh and 0.2 eV of Gaussian smearing, extrapolated to none. The meta-GGA r²SCAN relaxed all the atoms. The screened hybrid HSE06, the meta-GGA LAK and the GGA PBEsol are single points on its structures. Each functional's last run had a search for lower electronic states, and a free spin unless a note says otherwise. A hybrid gives the oxide the widest gap of these, and is the least suited to the metal. The learned potential PET-MAD relaxed 14 starts at this site. r²SCAN relaxed 3 of the resulting forms. Before r²SCAN's lowest form was chosen, another learned potential relaxed 64 distortions of the best so far, which gave no new form to try. The lattice is the clean stack's. Every formation energy includes r²SCAN's step to a 4×4×1 mesh, which is +0.06 eV. The oxide's band edges are its bulk's in the same functional, lined up by the potential at its inner atoms. A glass's lie in the tails of its bands. The cell is neutral, so any charge on the defect comes from the electrodes, whose Fermi level sets it. Every value is for this cell's 8.6 × 10¹³ defects per cm², with no correction to a lone defect. Inside the oxide that density favours smaller charges, lowers a positive defect's levels and raises a negative one's. No value has vibrations or temperature.", "known_errors": "Against 10 measured barriers for electrons, in stacks with stoichiometric interfaces, HSE06 was 1.34 eV off on average (42% of their size), mostly too low. That failed our check, as it did no better between like cases than predicting no change. Against 8 measured barriers for electrons, in stacks with oxidised interfaces, HSE06 was 0.80 eV off on average (25% of their size), mostly too low. That failed our check, as it did no better between like cases than predicting no change. A defect's shift of the barrier had the measured sign in 9 of 9 cases in HSE06, as a median over sites, though 7 of those medians were under 0.1 eV. No formation energy or size of a shift was checked. Where this model's barriers differ from a real gate's, a defect inside the oxide can take another charge there, and its energy differs by about its charge times that. In r²SCAN, doubling the cell's area (at one k-point) lowered the formation energies of charged defects inside the oxide by 0.07 to 0.21 eV in HfO₂ (four cases, averaging 3.5% of their mean size) and by 0.4 to 0.5 eV in SiO₂ (three, 23%). It moved two in amorphous Al₂O₃ by −0.1 and +0.7 eV, the second of which had rebuilt the small cell's glass, and two at an interface by up to 0.06 eV. A harder search, from other random starts, agreed within 0.02 eV in 22 of 23 sampled cases, and lowered one O vacancy in a glass by 1.4 eV (23%). Both used only PET-MAD. Further starts from another learned potential lowered 5 of 50 cases by over 0.1 eV, by a median of 0.4 eV (19%) and up to 4.8, and the method says whether this case had those. No search annealed, so a lower form can still be missed, above all in a glass.", "notes": ["In r²SCAN the bonding also changed over 5 Å from the defect (Ti21–O276), which is particular to this model, and the bands' shifts include that dipole."], "conventions": "A formation energy exchanges atoms with H₂ molecules and O₂ molecules. Edges and peaks count from the Fermi level, and the near atoms' places from the defect, with z rising through the oxide from interface 1 to 2. The barrier runs from the Fermi level to the oxide's conduction edge. The bands' shift fades towards a far electrode because the two are shorted. The barrier's shift follows that of the bands back to the nearer interface, and a positive one raises the electrode's effective work function. A peak is one in the density of Kohn–Sham states on the oxide's atoms near the defect, between −5 and +2.8 eV, and isn't a charge transition level. An orbital of both spins that lay wholly on those atoms would count as two states.", "the_site_in_the_clean_stack_in_r²SCAN": [{"atom": "O202", "bonds_angstrom": ["Ti 1.87", "Zr 2.12", "Zr 2.19"], "bader_charge": -1.25}], "formation_energy_eV": {"HSE06": 4.38, "LAK": 4.53, "r²SCAN": 4.49, "PBEsol": 4.14}, "electron_barrier_of_the_clean_interface_eV": {"HSE06": 2.13, "LAK": 1.77, "r²SCAN": 1.78, "PBEsol": 1.55}, "shift_of_that_barrier_eV": {"HSE06": -0.16, "LAK": -0.15, "r²SCAN": -0.14, "PBEsol": -0.13}, "agreement_of_the_functionals": {"formation_energy": "the same sign in all, with a spread of 0.39 eV, or 9% of its mean size", "shift_of_the_barrier": "the same sign in all, with a spread of 0.03 eV, or 21% of its mean size"}, "relaxed_structure": {"r²SCAN": {"bonds_angstrom": {"H299": {"Ti125": 2.01, "Zr258": 2.13, "Zr170": 2.37}}, "new_bonds_between_host_atoms_angstrom": {"Ti21–O276": 2.22}, "largest_move_of_a_host_atom_angstrom": {"within 5 Å": 0.21, "beyond": 0.29}, "near_atoms_angstrom": {"H299": [0.0, 0.0, 0.0], "Ti125": [0.14, 0.11, -2.0], "Zr258": [-1.96, -0.37, 0.76], "Zr170": [1.44, -0.49, 1.81], "O176": [-0.6, -1.24, 2.1], "N122": [-1.95, -0.33, -1.89], "O291": [-2.23, 1.62, 0.07], "O211": [0.47, 1.43, 2.36], "N121": [0.58, -1.97, -1.99], "O287": [-1.7, -2.39, -0.01], "O288": [2.65, -1.3, 0.12], "N114": [-0.27, 2.18, -1.99], "N113": [2.2, 0.51, -2.02], "O252": [1.94, 2.61, 0.07], "Ti129": [-1.51, -2.4, -1.85], "Ti124": [2.57, -1.51, -1.7], "Ti126": [-2.38, 1.79, -1.78]}}}, "other_minima_without_the_electronic_search": {"r²SCAN": [{"eV_higher": 0.59, "bonded_to": "one O"}]}, "electrons": {"HSE06": {"oxide_edges_nearest_the_defect_in_the_clean_stack_eV": {"valence": -2.93, "conduction": 2.13}, "those_edges_as_the_layer_of_defects_shifts_them_eV": {"valence": -3.04, "conduction": 2.02}, "peaks_that_it_adds_in_that_gap": "none found", "bader_electrons_gained_by_the_electrode": 0.4, "bader_charges": {"H299": -0.62, "Ti125": 1.96, "Zr258": 2.66, "Zr170": 2.68}, "their_changes_from_the_clean_stack": {"Ti125": -0.14, "Zr258": -0.06, "Zr170": -0.05}, "spin_on_the_near_atoms_muB": 0.0, "shift_of_the_oxide's_bands_eV_by_distance_from_that_interface": {"5 Å": -0.11, "7 Å": -0.12, "10 Å": -0.11, "13 Å": -0.1, "16 Å": -0.08}}, "LAK": {"oxide_edges_nearest_the_defect_in_the_clean_stack_eV": {"valence": -2.32, "conduction": 1.77}, "those_edges_as_the_layer_of_defects_shifts_them_eV": {"valence": -2.42, "conduction": 1.67}, "peaks_that_it_adds_in_that_gap": "none found", "bader_electrons_gained_by_the_electrode": 0.37, "bader_charges": {"H299": -0.64, "Ti125": 1.98, "Zr258": 2.65, "Zr170": 2.66}, "their_changes_from_the_clean_stack": {"Ti125": -0.13, "Zr258": -0.05, "Zr170": -0.05}, "spin_on_the_near_atoms_muB": 0.0, "shift_of_the_oxide's_bands_eV_by_distance_from_that_interface": {"5 Å": -0.1, "7 Å": -0.11, "10 Å": -0.11, "13 Å": -0.1, "16 Å": -0.07}}, "r²SCAN": {"oxide_edges_nearest_the_defect_in_the_clean_stack_eV": {"valence": -2.21, "conduction": 1.78}, "those_edges_as_the_layer_of_defects_shifts_them_eV": {"valence": -2.31, "conduction": 1.69}, "peaks_that_it_adds_in_that_gap": "none found", "bader_electrons_gained_by_the_electrode": 0.37, "bader_charges": {"H299": -0.62, "Ti125": 1.91, "Zr258": 2.61, "Zr170": 2.63}, "their_changes_from_the_clean_stack": {"Ti125": -0.14, "Zr258": -0.05, "Zr170": -0.05}, "spin_on_the_near_atoms_muB": 0.0, "shift_of_the_oxide's_bands_eV_by_distance_from_that_interface": {"5 Å": -0.1, "7 Å": -0.11, "10 Å": -0.1, "13 Å": -0.09, "16 Å": -0.07}}, "PBEsol": {"oxide_edges_nearest_the_defect_in_the_clean_stack_eV": {"valence": -1.93, "conduction": 1.55}, "those_edges_as_the_layer_of_defects_shifts_them_eV": {"valence": -2.02, "conduction": 1.47}, "peaks_that_it_adds_in_that_gap": "none found", "bader_electrons_gained_by_the_electrode": 0.36, "bader_charges": {"H299": -0.57, "Ti125": 1.79, "Zr258": 2.49, "Zr170": 2.52}, "their_changes_from_the_clean_stack": {"Ti125": -0.14, "Zr258": -0.06, "Zr170": -0.05}, "spin_on_the_near_atoms_muB": 0.0, "shift_of_the_oxide's_bands_eV_by_distance_from_that_interface": {"5 Å": -0.09, "7 Å": -0.1, "10 Å": -0.09, "13 Å": -0.09, "16 Å": -0.06}}}, "run_times": ["search of the defect's forms with the learned potential PET-MAD (298 atoms): 208 s on 16 vCPUs (AMD EPYC).", "relaxation with r²SCAN, 5 runs (298 atoms): 122 to 1,065 s each on 16 vCPUs (AMD EPYC, AMD EPYC 9755, Intel Xeon).", "single point with r²SCAN, 4 runs (298 atoms): 236 to 2,065 s each on 32 vCPUs (AMD EPYC, AMD EPYC 9755).", "relaxations with a learned potential, and not DFT (298 atoms): 13 s on one shared H100.", "single point with HSE06 (298 atoms): 178 s on one H200.", "run in the DFT code that needed a larger machine (298 atoms): 2,684 s on 60 vCPUs (Intel Xeon).", "single point with HSE06 (298 atoms): 218 s on one H100.", "single point with LAK, 2 runs (298 atoms): 547 to 999 s each on 32 vCPUs (AMD EPYC, Intel Xeon).", "single point with PBEsol, 2 runs (298 atoms): 448 to 1,567 s each on 32 vCPUs (AMD EPYC, AMD EPYC 9755)."]}